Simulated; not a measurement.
{"film": "amorphous In–Zn oxide (In:Zn = 5:1)", "defect": "one H in an oxygen vacancy", "series": "Single H atoms in oxygen vacancies in amorphous In–Zn oxide (In:Zn = 5:1), from site to site", "method": "Plane-wave PAW DFT in our DFT code, at the one k-point (¼, ¼, ¼) and at the film's own fixed lattice. r²SCAN found the structures, with the middle of a smooth cutoff at 330 eV in the searches and then at 540 eV. HSE06, DD-PBE0 and HISS are single points at those structures, at 510 eV. DD-PBE0 has 1/ε∞ = 0.244 of exact exchange, by the film's calculated ε∞, and HISS is a double range-separated hybrid. An even number of electrons was relaxed without spin, and then tested for a lower magnetic state in r²SCAN, but in the hybrids only at saddles with a narrow gap. \"HSE06, relaxed\" is no single point, but has each structure converged again in HSE06. At each charge DFT relaxed starting structures about the site, and for a full shell that stayed there a learned potential proposed more. The lowest form at the site was taken, which needn't be the lowest in the cell. Where hops were searched, it then settled, step by step, into any lower minimum that it reaches with its electrons kept, either over less than 0.2 eV or, if that minimum is no hop away, by a way no higher than its lowest hop. Values are for the settled form unless they say otherwise. Only forms with the H on metal were searched, and a hydroxyl beside trapped electrons may lie lower. Further electrons count as the defect's if a metal within 4.2 Å of the H has a good share of them, so their trap may be a new bond beside it. Some starts at −1 moved metals or an O by 1 to 3 Å to make room for one, and how fast such a form arises is unknown. The learned potential followed up only the first round of those starts, and only where that gave a new or lower form. A formation energy has the Fermi level at the conduction edge, counts O from ½O₂ and H from ½H₂ at rest, and has Kumagai and Oba's correction for a charge's images. A level (q/q′) is the Fermi level at which those charges tie. Levels are counted from the same method's conduction edge in the perfect cell, with its atoms at rest, so a negative one is in the gap and a positive one in the band. That edge is at Γ, from a 2×2×2 mesh. Electrons that spread over more than a quarter of the atoms are the band's, and give no value. Atoms' shares and charges, lengths and harmonic wavenumbers are r²SCAN's. A free energy adds the ideal gas and three modes for each atom that comes or goes, and no other change in the film's vibrations or edges. To see whether the glass itself had relaxed, each full shell's form was undone, with any missing O put back in the best of up to 25 holes. A form one hop away wasn't, and may include such a gain. It's the end of one of the lowest few hops, and others may end lower. In, Ga and Zn count as bonded to O within 2.65, 2.35 and 2.5 Å, and to H within 2.45, 2.2 and 2.25. A bond to O is broken or made if it passes that by 0.15 Å on both sides. Coordinates are in Å from the O, the vacant site, the H or the middle of two H.", "film's_making": "The film is modelled by 7 cubic, periodic and stoichiometric cells of 174 atoms, with no surface and no hydrogen of their own. A learned potential cooled each from a melt, at 30 K/ps from 1,900 to 700 K, at no pressure. Most compositions were cooled more slowly, but those like this one then tend to crystallise. 1 more of this film's cells was dropped for beginning to crystallise. r²SCAN relaxed the cells to zero pressure, though a cube keeps a shear stress of about 1 GPa, and aged them: it put a vacancy (neutral, and +2) or a proton at each O, or a hydride beside each metal atom, relaxed, undid that and relaxed again, and kept any form that was over 0.04 eV lower with no O–O or metal–metal bond. A wider search can still find lower ones. A sputtered or ALD film isn't made so, and its structure may differ.", "known_errors": "At 34 sites r²SCAN's search was repeated with twice the effort and another seed. Of their 60 forms, 49 kept their energy within 0.05 eV. Seven came out lower, by up to 0.4 eV (about 30% of r²SCAN's gap), and four higher, by up to 0.75. Forms in five compositions were relaxed again in cells eight times as large, in r²SCAN at the lower cutoff and with no new search. Some bare vacancies then gave their electrons to the band, and fell by 0.4 to 1.5 eV (30% of r²SCAN's gap or more), so the small cell can hold forms that a film wouldn't. They were all three neutral ones whose filled level lay within 0.3 eV of the conduction edge, three of 13 from there to 0.7, and seven of nine at +1 within 0.6, but none of 13 deeper forms. With electrons kept at the defect, 39 levels moved by 0.05 eV (root mean square; 4% of that gap), and 81 formation energies by 0.06, but 20 others, in which more than five atoms move over 0.5 Å, by 0.18 (15%). At the same structures, 16 r²SCAN levels differed in VASP by 0.04 eV, and 40 formation energies by 0.07 (root mean squares; 3 and 5% of the gap). From each method's conduction edge, 29 levels lay on average 0.57 eV higher in r²SCAN than in the RPA with G₀W₀'s edge, and 0.40 higher in HSE06 (19 and 14% of G₀W₀'s gap). DD-PBE0's and HISS's differed from the RPA's by 2 and 5% of it (root mean squares), though their gaps are 17% wider. Those tests were made before starts that rearrange the film were added at −1. With about twice the starts, that form's energy then stayed within 0.05 eV at 11 of 16 sites, fell at two, by up to 0.7 eV (about half of r²SCAN's gap), and rose at three, by up to 0.5. In cells eight times as large, 20 forms with two electrons trapped beside one H were relaxed again too. Five of the nine whose filled level lay over r²SCAN's conduction edge or within 0.3 eV of it gave them to the band, but none of 11 deeper ones. With their electrons kept, their levels moved by 0.05 eV (root mean square; 3% of r²SCAN's gap). ", "lab_check": "We found no measured thermodynamic level or formation energy of this defect in an amorphous film, so those and their trends with composition are unchecked. In crystalline ZnO, r²SCAN makes H on an O site a shallow donor, as is observed. Five of hydrogen's harmonic wavenumbers in crystalline ZnO and In₂O₃ were 5.3% from measured ones in r²SCAN (root mean square, with the stretches' anharmonicity taken out), which just misses our bar of 5%. This defect's two were 8% low and 5% high. HSE06's gap of amorphous InGaZnO₄ is 21% under measured ones, and DD-PBE0's and HISS's are 8 to 9% over.", "cell": {"atoms": "In60 Zn12 O102", "side_Å": 13.3, "film's_density_g/cm³": 6.63}, "site": "cell 1, site 140 (In3Zn), an O that was chosen at random, apart from its cell's others", "that_O_in_the_perfect_film": {"its_metals_(and_how_many_O_each_has)": "Zn at 2.07 Å (5 O), In at 2.13 Å (5 O), In at 2.36 Å (6 O), In at 2.42 Å (6 O)", "Bader_charge_e": -1.3, "electron's_potential_energy_over_the_mean_at_O_eV": -0.05, "atoms_within_3.5_Å_xyz": "O 0.00 0.00 0.00; Zn 1.40 0.41 1.47; In 0.47 -1.10 -1.77; In 0.91 1.96 -0.95; In -1.50 -1.77 0.69; O 1.78 0.53 -2.25; O -0.10 -2.88 -0.60; In -2.06 1.65 1.36; O -0.27 1.82 2.34; O 2.70 -1.04 0.85; O -2.74 1.23 -0.49; O 2.58 1.59 0.28; O 0.23 -2.36 2.03; O -2.27 -0.32 2.13; In 1.71 -2.85 0.56; O -0.42 3.41 -0.34; O -0.69 1.69 -2.96; O 2.43 -1.96 -1.58"}, "cell's_gap_eV": {"r²SCAN": 0.87, "HSE06": 1.89, "DD-PBE0": 2.52, "HISS": 2.82, "HSE06, relaxed": 1.94}, "calculated_static_permittivity_in_the_correction": 15.4, "charges": [{"charge": "+1", "starting_structures": "28", "hydrogen_is": "H on metal", "hydrogen": [{"nearest_O_Å": 2.666, "its_metals": "In at 1.83 Å (4 O), In at 2.31 Å (5 O)", "Bader_charge_e": -0.45}], "from_the_chosen_site_Å": 0.4, "film's_change": {"furthest_move": "In by 0.50 Å", "bonds_made": "1 Zn–O"}, "atoms_within_3.5_Å_xyz": "H 0.00 0.00 0.00; In 0.66 -0.78 -1.52; In -1.36 -1.66 0.87; O 0.15 -2.64 -0.36; O -2.34 1.44 -0.36; Zn 1.90 0.99 1.88; O 1.98 0.91 -1.93; O 0.38 -1.98 2.26; O -2.02 -0.10 2.26; O 2.82 -0.62 1.03; O 0.07 2.02 2.32; In -1.87 1.89 1.55; In 1.53 2.58 -0.77; O -2.65 -1.64 -0.74; In 1.93 -2.54 0.85; O -0.48 -1.28 -3.11; O 2.63 -1.62 -1.42", "H's_wavenumbers_cm⁻¹": [1404, 710, 554], "formation_energy_eV": {"r²SCAN": 2.8, "HSE06": 2.75, "DD-PBE0": 3.03, "HISS": 3.38, "HSE06, relaxed": 2.81}, "of_which_the_images'_correction_in_r²SCAN_eV": 0.1, "a_lower_form_one_hop_away": {"hop": "from H on metal to a hydroxyl", "barrier_in_r²SCAN_eV": 1.39, "formation_energy_eV": {"r²SCAN": 2.24, "HSE06": 2.18, "DD-PBE0": 2.48, "HISS": 3.06, "HSE06, relaxed": 2.22}}, "to_add_for_a_free_energy_eV": {"note": "Those two gases can't be in equilibrium together. In H₂, water sets a far lower potential for O, which wasn't calculated."}}, {"charge": "0", "starting_structures": "5, of which 5 gave electrons to the conduction band", "no_form": "r²SCAN found none here, and the hybrids weren't tried."}, {"charge": "−1", "starting_structures": "108, of which 90 gave electrons to the conduction band, 2 went to another place or bonding and 4 trapped their charge elsewhere in the film", "hydrogen_is": "H on metal", "hydrogen": [{"nearest_O_Å": 2.641, "its_metals": "In at 1.81 Å (4 O), In at 2.24 Å (5 O)", "Bader_charge_e": -0.46}], "trapped_electrons": {"of_the_highest_filled_level": "In with 4 O has 18% (and gains 0.63 e), In with 4 O has 13% (and gains 0.41 e)", "closest_of_those_metals": "In–In at 2.73 Å, against 3.10 in the perfect film"}, "from_the_chosen_site_Å": 0.51, "film's_change": {"furthest_move": "O by 1.57 Å", "move_over_0.5_Å": "4 O, 2 In and 2 Zn", "bonds_broken": "4 In–O and 2 Zn–O", "bonds_made": "3 In–O and 2 Zn–O"}, "atoms_within_3.5_Å_xyz": "H 0.00 0.00 0.00; In 0.80 -0.61 -1.51; In -1.24 -1.64 0.88; O 0.23 -2.60 -0.38; Zn 1.83 0.97 1.89; O -1.93 -0.03 2.21; In -1.83 2.03 1.37; O 2.25 1.00 -1.83; O 0.50 -2.03 2.25; O -2.64 -1.55 -0.65; O 0.11 1.97 2.44; O 2.87 -0.74 1.10; O -0.35 -1.31 -3.04; O -0.24 1.82 -2.78; In 1.99 -2.61 0.81; In -1.17 3.00 -1.10; O 2.68 -1.63 -1.41", "H's_wavenumbers_cm⁻¹": [1466, 776, 508], "trapped_electrons'_Kohn–Sham_level_eV": {"r²SCAN": 0.09, "HSE06": -0.44, "DD-PBE0": -1.05, "HISS": -0.93, "HSE06, relaxed": -0.62}, "formation_energy_eV": {"r²SCAN": 5.37, "HSE06": 5.05, "DD-PBE0": 4.77, "HISS": 5.14, "HSE06, relaxed": 4.97}, "of_which_the_images'_correction_in_r²SCAN_eV": 0.06, "to_add_for_a_free_energy_eV": {"note": "Those two gases can't be in equilibrium together. In H₂, water sets a far lower potential for O, which wasn't calculated."}}], "level_(+1/−1)_from_the_conduction_edge_eV": {"r²SCAN": 1.28, "HSE06": 1.15, "DD-PBE0": 0.87, "HISS": 0.88, "HSE06, relaxed": 1.08}, "that_level_with_the_lower_forms_one_hop_away_eV": {"r²SCAN": 1.56, "HSE06": 1.44, "DD-PBE0": 1.14, "HISS": 1.04, "HSE06, relaxed": 1.37}, "stable_charge_at_the_conduction_edge,_before_any_hop": {"r²SCAN": "+1", "HSE06": "+1", "DD-PBE0": "+1", "HISS": "+1", "HSE06, relaxed": "+1"}, "those_methods_agree_on_it": true, "formation_energy_of_this_site's_vacancy_with_no_H,_before_any_settling_elsewhere,_by_charge_eV": {"+2": {"r²SCAN": 2.97, "HSE06": 3.05, "DD-PBE0": 3.63, "HISS": 4.16, "HSE06, relaxed": 3.15}, "0": {"r²SCAN": 3.57, "HSE06": 3.39, "DD-PBE0": 3.42, "HISS": 3.97, "HSE06, relaxed": 3.39}}, "energy_of_filling_it_from_H₂,_for_each_H,_with_electrons_at_the_conduction_edge_eV": {"from charge 0 to +1": {"r²SCAN": -0.77, "HSE06": -0.64, "DD-PBE0": -0.39, "HISS": -0.59, "HSE06, relaxed": -0.57}, "from charge +2 to +1": {"r²SCAN": -0.17, "HSE06": -0.3, "DD-PBE0": -0.59, "HISS": -0.79, "HSE06, relaxed": -0.33}}, "notes": ["At charge −1, in r²SCAN, the highest filled level lies over the conduction edge or within 0.3 eV of it, so in a larger cell the band may take its electrons.", "At charge −1, a start whose charge was trapped further off, and so doesn't count as this defect's, lay 0.8 eV lower in the search.", "At charge −1, a start in which the vacancy or its H went to another place or bonding lay 0.5 eV lower in the search."], "note_on_the_runs": "A run of rough relaxations has up to four, with the time of all and the steps of the longest.", "run_times": ["rough r²SCAN relaxations of a search, in our DFT code, 14 runs (174 atoms): 73 to 450 s each on 8 vCPUs (AMD EPYC).", "relaxations with a learned potential, and not DFT (174 atoms): 8 s on one shared H100.", "rough r²SCAN relaxations of a search, in our DFT code, 43 runs (174 atoms): 182 to 3,306 s each on 4 vCPUs (AMD EPYC, AMD EPYC 9755, Intel Xeon).", "r²SCAN relaxation and single point, in our DFT code, 4 runs (174 atoms): 259 to 407 s each on 8 vCPUs (AMD EPYC, AMD EPYC 9755).", "single points in HSE06, DD-PBE0, HISS, with the search for lower states, in our DFT code, 2 runs (174 atoms): 38 to 64 s each on one H200.", "HSE06 relaxation and single point, in our DFT code, 2 runs (174 atoms): 21 s each on one H200.", "r²SCAN force constants by finite differences, in our DFT code, 3 runs (174 atoms): 252 to 304 s each on 8 vCPUs (AMD EPYC, AMD EPYC 9755).", "single points in HSE06, DD-PBE0, HISS, with the search for lower states, in our DFT code (174 atoms): 41 s on one H100.", "HSE06 relaxation and single point, in our DFT code (174 atoms): 26 s on one H100.", "the molecule O₂ in each method, in our DFT code (2 atoms): 76 s on one H200.", "the molecule H₂ in each method, in our DFT code (2 atoms): 63 s on one H200.", "rough r²SCAN relaxations of a search, in our DFT code (174 atoms): 17 s on one H200.", "r²SCAN relaxation and single point, in our DFT code (174 atoms): 19 s on one H200.", "single points in r²SCAN, HSE06, DD-PBE0, HISS, with the search for lower states, in our DFT code (174 atoms): 143 s on one H200.", "single points in HSE06, with the search for lower states, in our DFT code (174 atoms): 45 s on one H200."]}